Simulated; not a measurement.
{"formula": "Ti8NiSb2", "space_group": "C2/m", "property": "magnetic ground state among collinear orders", "method": {"name": "r²SCAN", "program": "dft", "known_error": "On metals with no moment on V to Ni or in an f shell in our tests, it told rightly whether a magnet has a net moment or is an antiferromagnet in 4 of 7, gave moments to 7 of 18 that have no magnetic order, and made weak magnets' moments several times too large. Its competing phases and elements may have used any of our builds. Put on one zero, their energies agreed within 0.13 meV per atom in nine of ten, but about one magnetic run in fifty ended in another state."}, "notes": ["The moments are spins alone, and a site's is that within a sphere whose radius is about 0.4 of its atom's shortest bond.", "A label such as Ti1 counts that element's sites, in the structure's order.", "The values with spin–orbit coupling rest on a further run, with no atom moved and the spins started along c. All the others leave it out.", "r²SCAN can give a metal moments that are too large, or that the real one lacks, and can choose the wrong order."], "caution": "Some of these results are doubtful; see the notes after them.", "values": {"magnetic_order": "antiferromagnetic", "kind_of_order_is_decided_in_this_method": true, "net_moment_μB_per_formula_unit": 0.0, "site_moments_μB": {"Ti1": [0.34, -0.34], "Ti2": [0.27, -0.27], "Ti3": [0.68, -0.68], "Ti4": [0.21, -0.21]}, "with_spin_orbit": {"sizes_of_spin_moments_μB": {"Ti": {"from": 0.21, "to": 0.68}}}, "without_it_on_the_same_k_points": {"sizes_of_spin_moments_μB": {"Ti": {"from": 0.21, "to": 0.68}}}, "list_of_orders": [{"order": "the ground state's order (spins opposed in none of the Ti1–Ti1 pairs at 2.53 Å, all of the Ti1–Ti3 pairs at 2.81 Å, all of the Ti2–Ti3 pairs at 2.87 Å, none of the Ti3–Ti4 pairs at 2.87 Å, none of the Ti3–Ti3 pairs at 2.90 Å and none at 7.25 Å)", "energy_meV_per_magnetic_atom": -4.3}, {"order": "parallel spins (0.2 to 0.7 μB on only 3/4 of the Ti)", "energy_meV_per_magnetic_atom": 0}, {"order": "spins opposed in none of the Ti3–Ti3 pairs at 2.90 Å and all at 7.25 Å (0.6 μB on only 1/4 of the Ti)", "energy_meV_per_magnetic_atom": 3.0}, {"order": "spins opposed in all of the Ti1–Ti1 pairs at 2.53 Å, none of the Ti1–Ti3 pairs at 2.81 Å, all of the Ti3–Ti4 pairs at 2.87 Å, all of the Ti3–Ti3 pairs at 2.90 Å and all at 7.25 Å (0.3 to 0.5 μB on only 3/4 of the Ti)", "energy_meV_per_magnetic_atom": 13.7}]}, "structure": {"cell": {"a": 15.041, "b": 4.679, "c": 5.309, "beta": 91.78}, "sites": [["Ti", "4i", 0.0812, 0, 0.5754], ["Ti", "4i", 0.1563, 0, 0.1138], ["Ti", "4i", 0.2673, 0, 0.6564], ["Ti", "4i", 0.457, 0, 0.7304], ["Ni", "2a", 0, 0, 0], ["Sb", "4i", 0.3473, 0, 0.1873]], "relaxed_in": "r²SCAN", "starting_structure": "a calculated one from the Alexandria database"}, "ground_state": {"method": "r²SCAN", "program": "dft", "energy_above_hull_meV_per_atom": 79}, "notes_on_the_results": {"notes": ["By their coarse meshes of k-points, the list's energies can be several meV off.", "Spins are parallel out to 2.91 Å, and opposed in all of the Ti3–Ti3 pairs at 4.38 Å and in none at 4.68 Å. That leaves out the Ti atoms with smaller moments. The spins form (001) layers 1.7 to 3.6 Å apart, two up and two down.", "This is the lowest state found from 27 collinear starts. The list's distances and energies, per magnetic atom, are from rougher runs with fewer k-points, on the structure relaxed from parallel spins. With the two compared states relaxed and with the full k-points, this state lies 7.1 meV per magnetic atom below parallel spins. The list leaves out further states, from +3.2 up. The atoms that count as magnetic here are 1/4 of the Ti."]}}